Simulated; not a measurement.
{"formula": "WS2", "space_group": "R3m", "property": "point defect", "of": {"defect": "Re on W's site"}, "method": {"name": "HSE06 supercell at one k-point, with the atoms held where r²SCAN+rVV10 left them after a search in PBEsol, and corrected for its size", "program": "VASP 6.6.1, with our DFT code for the band gap and the permittivities, and pydefect 0.10.1 for the correction", "known_error": "Twenty donors' levels were 0.13 eV from measured ones on average, but the eight deeper than 0.1 eV were 0.3 off and the worst 1.2."}, "notes": ["Charges from +3 to −1 were calculated, in a supercell of 48 atoms whose images lie 9.6 Å apart. There, at one mean-value k-point, away from Γ, VASP relaxed 17 defect structures with PBEsol, and then, with r²SCAN+rVV10, the best at each charge that the defect held. A relaxation stops, often at its first step in the second functional, once it is predicted to gain under 4 meV more in the first or 8 meV in the second, and that gain is counted. One that runs out of steps may have up to 50 meV left. The size correction (after Kumagai and Oba) uses a static permittivity of 5.5 to 13.4 by axis.", "The remaining notes are on the crystal's structure and ground state.", "The gap in r²SCAN+rVV10 is typically 20 to 30% too narrow, by our tests.", "With spin–orbit coupling a gap in r²SCAN+rVV10 is usually too narrow, so it needn't be nearer the real one than the gap without."], "caution": "Some of these results are doubtful; see the notes after them.", "structure": {"cell": {"a": 3.172, "c": 18.714}, "sites": [["W", "3a", 0, 0, 0], ["S", "3a", 0, 0, 0.2499], ["S", "3a", 0, 0, 0.4168]], "relaxed_in": "r²SCAN+rVV10", "starting_structure": "a measured one from the Crystallography Open Database"}, "values": {"stable_charges": null, "transition_levels": null}, "ground_state": {"method": "r²SCAN+rVV10", "program": "our DFT code", "energy_above_hull_meV_per_atom": 0, "magnetic_order": "none"}, "notes_on_the_results": {"notes": ["VASP then ran HSE06 on four of the defect's structures and on the perfect cell, with the atoms held. Those are the states that were stable in r²SCAN or might become so, and the hybrid hasn't tested any other charge. The valence-band top is the perfect cell's highest level, moved by r²SCAN's step from its k-point to the true top, and the gap of 1.6 eV is HSE06's by our DFT code. These values leave out spin–orbit coupling, which narrows the ground state's gap by 0.13 eV.", "Its levels in HSE06 aren't settled, since not every run finished soundly.", "Counting from the valence-band top, the study from r²SCAN+rVV10's energies, in the same gap, has (+1/0) at 1.09 eV; (0/−1) at 1.39 eV.", "These further numbers aren't settled. HSE06 has only a state at a charge of +1, and so no level."]}, "run_times": {"this_property": ["Our DFT code, r²SCAN single point, 2 runs (3 atoms): 2 s (196 k-points) and 3 s (722 k-points) on 4 vCPUs (AMD EPYC).", "Our DFT code, r²SCAN single point with band energies, 3 runs (3 atoms): from 3 s (196 k-points, bands at 37 k-points) to 4 s (196 k-points, bands at 151 k-points) on 4 vCPUs (AMD EPYC), summing to 10 s.", "Our DFT code, HSE06 single point with band energies (3 atoms, 432 k-points, bands at 2 k-points): 15 s on 16 vCPUs (AMD EPYC).", "Our DFT code, r²SCAN DFPT Γ-point phonons, permittivity and Born charges with their ground state (3 atoms, 338 k-points, further k-points of its own for the field's response): 11 s on 4 vCPUs (AMD EPYC).", "pydefect, finite-size charge corrections, 20 runs: 2 to 3 s each on 4 vCPUs (AMD EPYC), summing to 41 s.", "Its runs, timed or not, include those on the perfect crystal, and the semilocal search for the defect's structures."]}}